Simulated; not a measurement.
{"material": "amorphous Si₆₁Ge₂₆Ba₁₃ oxide", "family": "silicate glasses and oxynitrides", "design": {"base": "Si", "second": "Ba", "second_percent": 13, "third": "Ge", "third_percent": 26, "fourth": null, "fourth_percent": 0, "nitrogen": 0}, "nominal_atomic_percent": {"Ba": 4.53, "Ge": 9.06, "O": 65.16, "Si": 21.25}, "method": "One cell of this glass, which learned potentials quenched from the melt and DFT then relaxed. One cell's values scatter about the glass's. Springs kept the hot anions from pairing. So fast a quench leaves more disorder than a real glass has, and the composition may really crystallise or unmix. VASP then calculated the cells in r²SCAN+rVV10 at one k-point, without spin. A cell counts as relaxed if no force is over 0.15 eV/Å. A learned potential proposes how the ions follow a strain or a field, and directions in which it slides are pinned. That can leave one cell's modulus a fifth too high. The moduli are Voigt's averages, an upper bound. Neighbours are counted within 1.32 times the cation's usual distance to its three nearest anions, and their means are over the cations. The mean bond length averages each kind of bond's median. The formation energy is from the elements' crystals and molecules, whose runs had their own cutoff and k-meshes, with no correction. The electrons' responses are plain r²SCAN's. The spectrum is of independent electrons on a finer mesh, with the empty bands raised by HSE06's shift. Tauc's line is fitted where α is 30,000 to 200,000 per cm, and no gap is given where it ends well below the cells' lowest transitions. The index is at 633 nm, from ε∞ in a finite field, with that spectrum's dispersion.", "check_against_measurements": {"summary": "Against measurements on dense films and bulk glasses of oxides and oxynitrides, this method's mean error, and its root-mean-square error in a change, were: density 1% low and 5% (45 cases); Young's modulus 18% low and 21% (29 cases); index 1% high and 3% (34 cases); dielectric constant κ 3% low and 37% (76 cases); Tauc gap 13% low and 23% (31 cases, and 1 with no value). Over amorphous materials of all sorts, they were 1% high and 2% for 50 bond lengths, and 1% high and 13% for 53 coordination numbers. No formation energy or thermal conductivity was compared.", "properties": {"density": {"bar": "met", "least_change_taken_as_resolved": "12%"}, "Young's modulus": {"bar": "missed, with an error in a change of 21% (23% among films), against a bar of 11% and 64% for predicting no change", "least_change_taken_as_resolved": "26%"}, "refractive index": {"bar": "missed, with an error in a change of 4.1% among films, against a bar of 3.5% and 19% for predicting no change", "least_change_taken_as_resolved": "7%"}, "dielectric constant κ": {"bar": "missed, with an error in a change of 37% (45% among films), against a bar of 15% and 90% for predicting no change", "least_change_taken_as_resolved": "45%"}, "Tauc gap": {"bar": "missed, with an error in a change of 23%, against a bar of 9% and 39% for predicting no change", "least_change_taken_as_resolved": "26%"}, "mean bond length": {"bar": "missed, with an error in a change of 2.7% among films, against a bar of 2% and 22% for predicting no change", "least_change_taken_as_resolved": "4%"}, "mean coordination number": {"bar": "missed, with an error in a change of 13% (15% among films), against a bar of 10% and 69% for predicting no change", "least_change_taken_as_resolved": "17%"}}}, "atoms_in_the_cell": {"Ba": 4, "Ge": 9, "O": 64, "Si": 21}, "density_g_per_cm3": 3.34, "youngs_modulus_gpa": 65.505, "mean_coordination": 4.559, "mean_bond_length_angstrom": 1.928, "formation_energy_ev_per_atom": -2.686, "static_dielectric_constant": 6.353, "refractive_index": 1.596, "tauc_gap_ev": 5.614, "bulk_modulus_gpa": 39.219, "shear_modulus_gpa": 26.811, "electronic_dielectric_constant": 2.511, "hse06_gap_between_levels_at_gamma_ev": 5.035, "failures": [], "structure_from_the_learned_potential": {"cubic_cell_side_angstrom": 11.265, "positions_angstrom": {"Ba": [[0.323, 4.969, 1.369], [9.957, 10.439, 8.507], [10.022, 7.489, 4.593], [2.657, 1.973, 10.729]], "Ge": [[3.787, 2.131, 5.29], [11.059, 8.653, 1.134], [8.805, 7.77, 10.792], [5.58, 4.488, 9.597], [8.142, 3.144, 10.784], [8.322, 10.95, 4.089], [5.139, 11.058, 2.268], [3.879, 4.607, 1.062], [4.346, 10.387, 5.334]], "O": [[1.773, 7.207, 6.664], [0.757, 2.79, 8.041], [8.532, 5.889, 8.212], [10.163, 8.899, 10.841], [3.261, 9.125, 5.841], [2.224, 4.889, 7.899], [1.58, 11.135, 1.3], [5.242, 1.947, 6.253], [4.949, 8.835, 8.746], [2.86, 9.963, 10.465], [1.164, 4.034, 10.304], [3.77, 6.233, 1.75], [0.625, 0.331, 3.756], [6.981, 4.414, 10.693], [9.521, 6.165, 10.626], [5.757, 11.196, 9.357], [4.624, 7.905, 11.179], [1.458, 8.679, 0.747], [1.486, 9.354, 8.032], [3.37, 11.06, 8.284], [6.488, 10.257, 1.466], [10.596, 10.04, 2.156], [7.935, 9.336, 3.433], [8.92, 4.853, 4.871], [0.689, 9.492, 5.554], [6.359, 5.224, 5.453], [7.707, 2.894, 5.951], [6.666, 7.161, 7.09], [2.307, 2.749, 5.929], [5.9, 4.479, 7.841], [5.659, 6.341, 9.454], [3.315, 0.484, 4.942], [0.432, 0.777, 6.337], [4.222, 6.201, 6.723], [7.985, 8.079, 1.015], [10.938, 3.216, 5.727], [7.228, 0.389, 5.238], [9.386, 3.711, 9.692], [2.512, 3.687, 1.472], [5.328, 3.802, 1.634], [7.266, 1.228, 7.795], [3.532, 8.962, 1.928], [9.767, 10.671, 5.072], [10.567, 7.27, 1.982], [6.951, 3.517, 3.579], [0.886, 0.152, 9.463], [4.074, 4.519, 10.564], [10.801, 1.388, 1.558], [5.738, 1.377, 2.695], [5.381, 10.485, 6.752], [9.127, 8.282, 7.024], [0.046, 5.328, 4.059], [7.952, 8.228, 9.334], [3.896, 11.221, 1.101], [7.686, 1.52, 10.307], [4.287, 3.156, 3.987], [10.071, 3.103, 3.313], [8.786, 3.007, 1.127], [8.596, 0.881, 2.86], [5.841, 7.82, 2.336], [5.187, 10.162, 3.83], [3.139, 7.073, 8.995], [11.008, 5.296, 8.475], [5.401, 2.558, 9.455]], "Si": [[5.553, 2.955, 2.968], [8.075, 7.426, 7.854], [2.845, 6.33, 7.573], [4.855, 10.363, 8.304], [6.459, 1.379, 9.224], [4.435, 7.685, 1.499], [0.826, 2.388, 6.487], [9.486, 2.075, 2.236], [6.828, 1.586, 6.277], [9.591, 5.26, 9.235], [10.392, 4.149, 4.524], [4.589, 7.517, 9.62], [7.054, 8.871, 2.069], [0.982, 4.263, 8.762], [2.651, 9.918, 0.848], [1.845, 8.82, 6.538], [0.281, 0.087, 2.176], [2.08, 10.447, 9.123], [0.107, 10.983, 5.145], [5.788, 5.792, 6.879], [7.45, 4.152, 4.978]]}}, "structure_relaxed_by_dft": {"cubic_cell_side_angstrom": 11.187, "positions_angstrom": {"Ba": [[0.376, 4.933, 1.408], [9.762, 10.462, 8.489], [9.985, 7.448, 4.573], [2.65, 1.942, 10.609]], "Ge": [[3.784, 2.12, 5.275], [10.954, 8.593, 1.135], [8.711, 7.669, 10.731], [5.539, 4.464, 9.528], [8.106, 3.142, 10.726], [8.253, 10.871, 4.05], [5.117, 11.0, 2.171], [3.853, 4.573, 1.104], [4.35, 10.31, 5.282]], "O": [[1.728, 7.131, 6.556], [0.814, 2.725, 8.055], [8.482, 5.844, 8.114], [10.025, 8.855, 10.786], [3.278, 9.017, 5.75], [2.244, 4.822, 7.827], [1.566, 11.068, 1.266], [5.215, 1.943, 6.28], [4.88, 8.769, 8.697], [2.791, 9.851, 10.341], [1.176, 4.057, 10.269], [3.587, 6.196, 1.784], [0.613, 0.41, 3.715], [6.963, 4.425, 10.597], [9.49, 6.093, 10.53], [5.701, 11.106, 9.335], [4.522, 7.809, 11.139], [1.43, 8.592, 0.734], [1.464, 9.293, 7.896], [3.326, 11.012, 8.201], [6.457, 10.139, 1.41], [10.517, 9.985, 2.167], [7.869, 9.242, 3.42], [8.899, 4.842, 4.854], [0.718, 9.426, 5.407], [6.314, 5.179, 5.372], [7.693, 2.907, 6.009], [6.616, 7.128, 7.004], [2.299, 2.746, 5.89], [5.84, 4.452, 7.765], [5.587, 6.303, 9.372], [3.294, 0.477, 4.922], [0.447, 0.753, 6.314], [4.179, 6.178, 6.628], [7.868, 7.897, 1.036], [10.864, 3.208, 5.776], [7.178, 0.43, 5.197], [9.333, 3.64, 9.574], [2.561, 3.541, 1.509], [5.392, 4.006, 1.725], [7.254, 1.183, 7.79], [3.466, 8.934, 1.959], [9.699, 10.609, 5.033], [10.459, 7.205, 1.981], [6.999, 3.386, 3.597], [0.822, 0.14, 9.378], [4.048, 4.485, 10.527], [10.704, 1.403, 1.498], [5.692, 1.438, 2.45], [5.373, 10.401, 6.714], [9.065, 8.279, 6.99], [0.125, 5.272, 4.056], [7.849, 8.142, 9.283], [3.884, 11.116, 0.982], [7.645, 1.494, 10.308], [4.322, 3.125, 3.973], [10.038, 3.042, 3.35], [8.738, 3.084, 1.157], [8.514, 0.87, 2.803], [5.735, 7.737, 2.379], [5.207, 10.17, 3.771], [3.062, 7.024, 8.913], [10.956, 5.241, 8.37], [5.374, 2.542, 9.411]], "Si": [[5.575, 2.97, 2.933], [8.013, 7.389, 7.789], [2.806, 6.281, 7.48], [4.806, 10.294, 8.255], [6.428, 1.351, 9.211], [4.325, 7.62, 1.545], [0.842, 2.356, 6.488], [9.412, 2.085, 2.231], [6.804, 1.589, 6.282], [9.539, 5.198, 9.134], [10.367, 4.116, 4.535], [4.502, 7.46, 9.568], [6.973, 8.757, 2.073], [1.008, 4.231, 8.716], [2.615, 9.843, 0.807], [1.837, 8.743, 6.416], [0.271, 0.12, 2.144], [2.02, 10.368, 9.01], [0.114, 10.925, 5.088], [5.74, 5.76, 6.794], [7.445, 4.117, 4.97]]}}, "run_times": ["melt and quench on the learned potential PET-MAD-S 1.6 (with VASP's single points, to correct its pressure), 6 runs (98 to 100 atoms): 7,401 to 8,889 s each on 4 vCPUs (AMD EPYC).", "r²SCAN+rVV10 relaxation in VASP, 6 runs (98 to 100 atoms): 765 to 2,996 s each on 16 vCPUs (AMD EPYC, Intel Xeon).", "r²SCAN response to a field in VASP, 4 runs (98 to 100 atoms): 780 to 1,973 s each on 16 vCPUs (AMD EPYC, Intel Xeon).", "r²SCAN response to a field in VASP (again, by damped steps, as the Born charges had missed their sum rule), 2 runs (98 to 100 atoms): 2,813 to 3,191 s each on 16 vCPUs (AMD EPYC).", "r²SCAN+rVV10 force constants in VASP, 4 runs (98 to 100 atoms): 912 to 1,842 s each on 16 vCPUs (AMD EPYC).", "r²SCAN+rVV10 elastic constants in VASP, 6 runs (98 to 100 atoms): 1,595 to 3,808 s each on 16 vCPUs (AMD EPYC, Intel Xeon).", "HSE06 levels in VASP, 4 runs (98 to 100 atoms): 205 to 401 s each on 16 vCPUs (AMD EPYC, Intel Xeon).", "r²SCAN optical spectrum in VASP, 4 runs (98 to 100 atoms): 918 to 1,090 s each on 16 vCPUs (AMD EPYC)."]}